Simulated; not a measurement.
{"formula": "FeIr3Ga2", "space_group": "P4/mmm", "property": "relaxed structure and formation energy", "method": {"name": "r²SCAN", "program": "our DFT code", "known_error": "On magnetic metals in our tests, it missed measured formation enthalpies by 0.08 eV per atom and volumes by 2% on average. Its competing phases and elements may have used any of our builds. Put on one zero, their energies agreed within 0.13 meV per atom in nine of ten, but about one magnetic run in fifty ended in another state."}, "notes": ["A learned potential took the relaxation's first steps, and DFT finished it. No distortion of lower symmetry was looked for, except any that an order of spins or orbitals brings, so the crystal may be unstable against one.", "The values with spin–orbit coupling rest on a further run, with no atom moved and the spins started along c. All the others leave it out. In our tests on six compounds, our DFT code and VASP differed by 0.01 eV per atom on average in the coupling's effect on the formation energy.", "The hull is built from a list of measured and predicted phases of these elements, in the same method. Most of those were relaxed by a learned potential and then loosely by DFT, which in a few left the potential's cell as it was.", "In our tests the cohesive energies of 22 transition metals missed by 0.4 eV per atom on average, and a compound carries its elements' errors in proportion.", "The states at the Fermi level are averaged over about 0.1 eV.", "A label such as Ir1 counts that element's sites, in the structure's order.", "The formation energy is relative to ferromagnetic bcc Fe, fcc Ir and α-Ga.", "Our list of phases has no other structure of this formula, so none was compared.", "r²SCAN puts the magnetic metals Cr, Fe and Co too low in energy beside many of their compounds, so one that has been made can seem unstable, most of all where that element is among its competing phases. In our tests, the formation energies of CoSb, Co₂P, Zr₂Co, HfCo₂, FeGe, FeSi and Cr₃Si lay about 0.1 to 0.2 eV per atom above measured ones, but those of Pt's alloys with Cr or Fe (CrPt₃, FePt, FePt₃ and Fe₃Pt) lay about as far below.", "r²SCAN can give a metal moments that are too large, or that the real one lacks, and can choose the wrong order."], "structure": {"cell": {"a": 3.02, "c": 9.028}, "sites": [["Fe", "1a", 0, 0, 0], ["Ir", "1d", 0.5, 0.5, 0.5], ["Ir", "2h", 0.5, 0.5, 0.1675], ["Ga", "2g", 0, 0, 0.3303]], "relaxed_in": "r²SCAN", "before_relaxation": {"source": "a calculated one from the Alexandria database", "space_group": "P4/mmm", "cell": {"a": 3.027, "c": 9.208}, "sites": [["Fe", "1a", 0, 0, 0], ["Ir", "1d", 0.5, 0.5, 0.5], ["Ir", "2h", 0.5, 0.5, 0.1678], ["Ga", "2g", 0, 0, 0.3298]]}}, "values": {"formation_energy_eV_per_atom": -0.363, "energy_above_hull_meV_per_atom": 17, "cohesive_energy_eV_per_atom": 5.65, "band_gap_eV": 0.0, "states_at_fermi_level_per_eV_per_atom": 0.24, "unenhanced_sommerfeld_coefficient_mJ_per_K2_per_mol_of_atoms": 0.57, "density_g_per_cm3": 15.57, "volume_Å3_per_atom": 13.72, "magnetic_order": "ferromagnetic", "kind_of_order_is_decided_in_this_method": true, "net_moment_μB_per_formula_unit": 4.37, "formation_energy_with_spin_orbit_eV_per_atom": -0.34, "band_gap_with_spin_orbit_eV": 0.0, "states_at_fermi_level_with_spin_orbit_per_eV_per_atom": 0.26, "dimensions_of_bonding": 3, "is_polar": false, "nearest_neighbours_Å": {"Ir–Ga": 2.59, "Fe–Ir": 2.62}, "neighbours": {"Fe": "8 Ir at 2.62 Å, 2 Ga at 2.98 Å and 4 Fe at 3.02 Å", "Ir1": "8 Ga at 2.63 Å and 6 Ir (2 at 3.00 and 4 at 3.02 Å)", "Ir2": "4 Ga at 2.59 Å, 4 Fe at 2.62 Å and 6 Ir (1 at 3.00, 4 at 3.02 and 1 at 3.03 Å)", "Ga": "8 Ir (4 at 2.59 and 4 at 2.63 Å), 1 Fe at 2.98 Å and 5 Ga (4 at 3.02 and 1 at 3.06 Å)"}, "lowest_mixture_of_other_formulas": [{"formula": "Ir2FeGa", "space_group": "Fm-3m", "share_of_atoms": 0.667, "formation_energy_eV_per_atom": -0.35, "structure_is_from": "the Materials Project"}, {"formula": "IrGa", "space_group": "C2/m", "share_of_atoms": 0.333, "formation_energy_eV_per_atom": -0.441, "structure_is_by_analogy": true}], "energy_above_that_mixture_meV_per_atom": 17}, "notes_on_the_results": {"notes": ["The IrGa in the mixture lies 11 meV per atom below a measured form, which is in space group Pm-3m (COD 1523837)."]}, "run_times": {"relaxation_and_ground_state": ["The learned potential PET-OMat, first guess at the structure, which DFT may not use (6 atoms): 9 s on 4 vCPUs (AMD EPYC).", "Our DFT code, r²SCAN single point, 13 runs: from 7 s (6 atoms, 384 k-points, light settings) to 21 s (12 atoms, 192 k-points, spin-polarised, light settings) on 4 vCPUs (AMD EPYC), summing to 2.9 min.", "Our DFT code, r²SCAN single point, 4 runs (spin-polarised): from 10 s (24 atoms, 128 k-points, light settings) to 38 s (24 atoms, 256 k-points) on 16 vCPUs (AMD EPYC), summing to 77 s.", "Our DFT code, r²SCAN relaxation (6 atoms, 432 k-points, spin-polarised, 5 steps): 20 s on 4 vCPUs (AMD EPYC).", "Our DFT code, r²SCAN relaxation (24 atoms, 256 k-points, spin-polarised, 4 steps): 44 s on 16 vCPUs (AMD EPYC).", "Our DFT code, r²SCAN single point (12 atoms, 512 k-points, spin-polarised): 1.8 min on 16 vCPUs (AMD EPYC).", "Our DFT code, r²SCAN single point with band energies (6 atoms, 1,024 k-points, bands at 247 k-points, spin-polarised): 13 s on 16 vCPUs (AMD EPYC).", "Our DFT code, r²SCAN single point with density of states (6 atoms, 288 k-points, 2,304-point k-mesh for the density of states, spin-polarised): 21 s on 4 vCPUs (AMD EPYC).", "Our DFT code, r²SCAN+SOC single point with density of states (6 atoms, 288 k-points, 2,304-point k-mesh for the density of states): 22 s on 16 vCPUs (AMD EPYC).", "Together these used 85 vCPU-minutes."]}}